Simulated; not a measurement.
{"formula": "Li3MnPdO6", "space_group": "C2", "property": "band gap", "method": {"name": "HSE06, without phonons or spin–orbit coupling", "program": "dft", "known_error": "In our tests on 44 magnetic insulators of 3d metals, HSE06 missed the measured gap, mostly an edge of absorption, by 0.7 eV on average, and was usually too wide."}, "notes": ["The least direct gap is taken within one spin.", "HSE06's band edges were sought on its k-mesh, at points where the ground state's bands lie at or near their edges, and where its own levels pointed to a narrower gap. So a place that symmetry doesn't fix is usually taken from those bands, and is only rough.", "Coordinates of k are in the reciprocal axes of the conventional cell.", "The remaining notes are on the crystal's structure and ground state.", "Without a U, r²SCAN can turn an insulating oxide or halide with moments into a metal.", "r²SCAN can give a metal moments that are too large, or that the real one lacks, and can choose the wrong order."], "caution": "Some of these results are doubtful; see the notes after them.", "structure": {"cell": {"a": 4.924, "b": 8.829, "c": 5.021, "beta": 107.67}, "sites": [["Li", "2a", 0, 0, 0], ["Li", "2a", 0, 0.3224, 0], ["Li", "2b", 0, 0.1598, 0.5], ["Mn", "2b", 0, 0.4983, 0.5], ["Pd", "2b", 0, 0.8221, 0.5], ["O", "4c", 0.2232, 0.6524, 0.7201], ["O", "4c", 0.233, 0.348, 0.7221], ["O", "4c", 0.2474, 0.4799, 0.2788]], "relaxed_in": "r²SCAN", "starting_structure": "a calculated one from the Open Quantum Materials Database"}, "values": {"band_gap_eV": 0.39, "gap_type": "indirect", "valence_top_at": "near k = (0.33, 0, −0.53)", "conduction_bottom_at": "zone-boundary point k = (0.5, 0.5, −0.5)", "least_direct_gap_eV": 0.45, "least_direct_gap_at": "zone-boundary point k = (0.5, 0.5, −0.5)"}, "ground_state": {"method": "r²SCAN", "program": "dft", "energy_above_hull_meV_per_atom": 113, "band_gap_eV": 0.0, "magnetic_order": "ferromagnetic"}, "notes_on_the_results": {"notes": ["Both edges belong to the majority spin.", "HSE06 can hold up moments and open a false gap in a compound of a 4d or 5d metal that is really a metal, as many ruthenates and molybdates are.", "The remaining notes are on the crystal's structure and ground state.", "The ground state's Fermi level lies about 0.5 eV below a gap of about 1.7 eV, with 1 hole between them for every 11 atoms."]}, "run_times": {"this_property": ["HSE06 single point with band energies, 3 runs (11 atoms, 180 k-points, spin-polarised): from 1.8 min (bands at 8 k-points) to 2.4 min (bands at 16 k-points) on 16 vCPUs (Intel Xeon), summing to 6.1 min.", "PBEsol+U single point, 6 runs (11 atoms, 3×3×3 k-mesh, spin-polarised): 5 to 17 s each on 4 vCPUs (Intel Xeon), summing to 66 s.", "PBEsol+U search for the lowest filling of the orbitals (11 atoms, 3×3×3 k-mesh, spin-polarised, light settings): 9 s on 4 vCPUs (Intel Xeon).", "Together these used 1.7 vCPU-hours."]}}